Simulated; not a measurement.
{"series": "The ions of TaHₙF2, in the gas", "what_changes": "the number of H ligands, n", "about": "These values are gathered from the members' own records, and the series may have further members that aren't given here. A pair of members is compared in the methods that have both. The methods disagree on it if two put it in opposite orders, each by more than any stated margin, and it's otherwise too close to tell if one is within that margin. Signs are counted likewise. A percentage is null where the mean size is within the margin. Agreement between methods doesn't show that they're right.", "quantities": [{"quantity": "the vertical ionisation energy, in eV", "methods_and_checks": ["Single points in PySCF, in a triple-zeta basis with diffuse functions (quadruple zeta for CCSD(T)), on ωB97X-D3(BJ) structures, with a shared spin–orbit shift and, unless the value is vertical, zero-point energy. A member may never have been made. The check that follows covers only the members that are marked as within it. On 24 measured vertical ionisation energies of transition metals' compounds (d⁰ and d¹⁰ halides and oxides, metallocenes and two carbonyls), ωB97M-V is off by a mean of 0.22 eV (2.3%), which passes the limit of 5% that was set beforehand, as do its trends."], "members": [{"member": "TaF2", "note": "The methods disagree on the spin of TaF2: the doublet is lower in ωB97M-V, by up to 0.05 eV. The relaxed TaF2 is taken as the quartet in every method.", "ωB97M-V": 8.45, "PBE0-D3(BJ)": 8.6, "r²SCAN-D4": 8.54, "B2GP-PLYP-D3(BJ)": 8.41, "CCSD(T)": 8.46}, {"member": "TaHF2", "note": "The singlet of TaHF2 lies too close to its triplet to be sure of its spin.", "ωB97M-V": 8.44, "PBE0-D3(BJ)": 8.52, "r²SCAN-D4": 8.46, "B2GP-PLYP-D3(BJ)": 8.39, "CCSD(T)": 8.41}, {"member": "TaH2F2", "ωB97M-V": 8.4, "PBE0-D3(BJ)": 8.4, "r²SCAN-D4": 8.35, "B2GP-PLYP-D3(BJ)": 8.32, "CCSD(T)": 8.33}], "agreement": {"margin": 0.05, "all methods": {"on_each_member's_sign": {"agree": 3, "disagree": 0}, "on_each_pair's_order": {"agree": 0, "disagree": 0, "too_close_to_tell": 3}}, "PBE0-D3(BJ) against ωB97M-V": {"on_each_member's_sign": {"agree": 3, "disagree": 0}, "on_each_pair's_order": {"agree": 0, "disagree": 0, "too_close_to_tell": 3}, "mean_difference": 0.0767, "mean_absolute_difference_as_percent_of_the_mean_size": 0.9, "mean_absolute_difference_in_changes_between_members_as_percent_of_their_mean_size": null}, "r²SCAN-D4 against ωB97M-V": {"on_each_member's_sign": {"agree": 3, "disagree": 0}, "on_each_pair's_order": {"agree": 0, "disagree": 0, "too_close_to_tell": 3}, "mean_difference": 0.02, "mean_absolute_difference_as_percent_of_the_mean_size": 0.6, "mean_absolute_difference_in_changes_between_members_as_percent_of_their_mean_size": null}, "B2GP-PLYP-D3(BJ) against ωB97M-V": {"on_each_member's_sign": {"agree": 3, "disagree": 0}, "on_each_pair's_order": {"agree": 0, "disagree": 0, "too_close_to_tell": 3}, "mean_difference": -0.0567, "mean_absolute_difference_as_percent_of_the_mean_size": 0.7, "mean_absolute_difference_in_changes_between_members_as_percent_of_their_mean_size": null}, "CCSD(T) against ωB97M-V": {"on_each_member's_sign": {"agree": 3, "disagree": 0}, "on_each_pair's_order": {"agree": 0, "disagree": 0, "too_close_to_tell": 3}, "mean_difference": -0.03, "mean_absolute_difference_as_percent_of_the_mean_size": 0.4, "mean_absolute_difference_in_changes_between_members_as_percent_of_their_mean_size": null}}}, {"quantity": "the adiabatic ionisation energy, in eV", "methods_and_checks": ["Single points in PySCF, in a triple-zeta basis with diffuse functions (quadruple zeta for CCSD(T)), on ωB97X-D3(BJ) structures, with a shared spin–orbit shift and, unless the value is vertical, zero-point energy. A member may never have been made. Each ion has the lowest form that any start reached. Other isomers weren't searched for, and may lie lower. The check that follows covers only the members that are marked as within it. On 23 measured adiabatic ionisation energies of transition metals' compounds (small oxides, carbonyls, Cp compounds and three monofluorides), ωB97M-V is off by a mean of 0.22 eV (2.9%), which passes the limit of 5% that was set beforehand, as do its trends."], "members": [{"member": "TaF2", "note": "The methods disagree on the spin of TaF2: the doublet is lower in ωB97M-V, by up to 0.05 eV. The relaxed TaF2 is taken as the quartet in every method.", "ωB97M-V": 7.99, "PBE0-D3(BJ)": 8.1, "r²SCAN-D4": 8.02, "B2GP-PLYP-D3(BJ)": 8.04, "CCSD(T)": 8.11}, {"member": "TaHF2", "note": "The singlet of TaHF2 lies too close to its triplet to be sure of its spin.", "ωB97M-V": 8.12, "PBE0-D3(BJ)": 8.16, "r²SCAN-D4": 8.1, "B2GP-PLYP-D3(BJ)": 8.1, "CCSD(T)": 8.16}, {"member": "TaH2F2", "ωB97M-V": 8.08, "PBE0-D3(BJ)": 8.04, "r²SCAN-D4": 7.99, "B2GP-PLYP-D3(BJ)": 8.02, "CCSD(T)": 8.07}], "agreement": {"margin": 0.05, "all methods": {"on_each_member's_sign": {"agree": 3, "disagree": 0}, "on_each_pair's_order": {"agree": 0, "disagree": 1, "too_close_to_tell": 2}}, "PBE0-D3(BJ) against ωB97M-V": {"on_each_member's_sign": {"agree": 3, "disagree": 0}, "on_each_pair's_order": {"agree": 1, "disagree": 1, "too_close_to_tell": 1}, "mean_difference": 0.0367, "mean_absolute_difference_as_percent_of_the_mean_size": 0.8, "mean_absolute_difference_in_changes_between_members_as_percent_of_their_mean_size": 115.4}, "r²SCAN-D4 against ωB97M-V": {"on_each_member's_sign": {"agree": 3, "disagree": 0}, "on_each_pair's_order": {"agree": 1, "disagree": 0, "too_close_to_tell": 2}, "mean_difference": -0.0267, "mean_absolute_difference_as_percent_of_the_mean_size": 0.6, "mean_absolute_difference_in_changes_between_members_as_percent_of_their_mean_size": 92.3}, "B2GP-PLYP-D3(BJ) against ωB97M-V": {"on_each_member's_sign": {"agree": 3, "disagree": 0}, "on_each_pair's_order": {"agree": 1, "disagree": 0, "too_close_to_tell": 2}, "mean_difference": -0.01, "mean_absolute_difference_as_percent_of_the_mean_size": 0.5, "mean_absolute_difference_in_changes_between_members_as_percent_of_their_mean_size": 84.6}, "CCSD(T) against ωB97M-V": {"on_each_member's_sign": {"agree": 3, "disagree": 0}, "on_each_pair's_order": {"agree": 0, "disagree": 0, "too_close_to_tell": 3}, "mean_difference": 0.05, "mean_absolute_difference_as_percent_of_the_mean_size": 0.7, "mean_absolute_difference_in_changes_between_members_as_percent_of_their_mean_size": 100.0}}}, {"quantity": "the adiabatic electron affinity, in eV", "methods_and_checks": ["Single points in PySCF, in a triple-zeta basis with diffuse functions (quadruple zeta for CCSD(T)), on ωB97X-D3(BJ) structures, with a shared spin–orbit shift and, unless the value is vertical, zero-point energy. A member may never have been made. Each ion has the lowest form that any start reached. Other isomers weren't searched for, and may lie lower. The check that follows covers only the members that are marked as within it. On 36 measured adiabatic electron affinities of transition metals' compounds (mostly oxides and carbonyls, with only two halides), ωB97M-V is off by a mean of 0.20 eV (9.8%), which passes the limit of 12% that was set beforehand, as do its trends."], "members": [{"member": "TaF2", "note": "The methods disagree on the spin of TaF2: the doublet is lower in ωB97M-V, by up to 0.05 eV. The relaxed TaF2 is taken as the quartet in every method. The methods disagree on the spin of TaF2⁻: the singlet is lower in r²SCAN-D4, by up to 0.10 eV. The relaxed TaF2⁻ is taken as the triplet in every method.", "ωB97M-V": 1.52, "PBE0-D3(BJ)": 1.21, "r²SCAN-D4": 1.07, "B2GP-PLYP-D3(BJ)": 1.39, "CCSD(T)": 1.46}, {"member": "TaHF2", "note": "The singlet of TaHF2 lies too close to its triplet to be sure of its spin.", "ωB97M-V": 0.84, "PBE0-D3(BJ)": 0.74, "r²SCAN-D4": 0.75, "B2GP-PLYP-D3(BJ)": 0.85, "CCSD(T)": 0.96}, {"member": "TaH2F2", "note": "The triplet of TaH2F2⁻ lies too close to its singlet to be sure of its spin.", "ωB97M-V": 0.7, "PBE0-D3(BJ)": 0.6, "r²SCAN-D4": 0.6, "B2GP-PLYP-D3(BJ)": 0.69, "CCSD(T)": 0.79}], "agreement": {"margin": 0.05, "all methods": {"on_each_member's_sign": {"agree": 3, "disagree": 0}, "on_each_pair's_order": {"agree": 3, "disagree": 0}}, "PBE0-D3(BJ) against ωB97M-V": {"on_each_member's_sign": {"agree": 3, "disagree": 0}, "on_each_pair's_order": {"agree": 3, "disagree": 0}, "mean_difference": -0.17, "mean_absolute_difference_as_percent_of_the_mean_size": 16.7, "mean_absolute_difference_in_changes_between_members_as_percent_of_their_mean_size": 25.6}, "r²SCAN-D4 against ωB97M-V": {"on_each_member's_sign": {"agree": 3, "disagree": 0}, "on_each_pair's_order": {"agree": 3, "disagree": 0}, "mean_difference": -0.213, "mean_absolute_difference_as_percent_of_the_mean_size": 20.9, "mean_absolute_difference_in_changes_between_members_as_percent_of_their_mean_size": 43.9}, "B2GP-PLYP-D3(BJ) against ωB97M-V": {"on_each_member's_sign": {"agree": 3, "disagree": 0}, "on_each_pair's_order": {"agree": 3, "disagree": 0}, "mean_difference": -0.0433, "mean_absolute_difference_as_percent_of_the_mean_size": 4.9, "mean_absolute_difference_in_changes_between_members_as_percent_of_their_mean_size": 17.1}, "CCSD(T) against ωB97M-V": {"on_each_member's_sign": {"agree": 3, "disagree": 0}, "on_each_pair's_order": {"agree": 3, "disagree": 0}, "mean_difference": 0.05, "mean_absolute_difference_as_percent_of_the_mean_size": 8.8, "mean_absolute_difference_in_changes_between_members_as_percent_of_their_mean_size": 22.0}}}, {"quantity": "the peak of the total cross section for ionisation by electrons, in Å²", "methods_and_checks": ["The binary-encounter-Bethe (BEB) model, on PySCF's Hartree–Fock orbitals with its threshold moved to DFT's ionisation energy, or on G₀W₀'s levels from ωB97X-D3(BJ). Both have core potentials beyond Ne. On 1 measured peak cross section of a transition metal's compound, BEB on Hartree–Fock's levels is off by 0.30 Å² (2.0%), but that is too few to judge."], "members": [{"member": "TaF2", "note": "The methods disagree on the spin of TaF2: the doublet is lower in ωB97M-V, by up to 0.05 eV. The relaxed TaF2 is taken as the quartet in every method.", "BEB on Hartree–Fock's levels": 6.74, "BEB on G₀W₀'s levels": 7.66}, {"member": "TaHF2", "note": "The singlet of TaHF2 lies too close to its triplet to be sure of its spin.", "BEB on Hartree–Fock's levels": 6.69, "BEB on G₀W₀'s levels": 7.8}, {"member": "TaH2F2", "BEB on Hartree–Fock's levels": 6.86, "BEB on G₀W₀'s levels": 7.97}], "agreement": {"BEB on G₀W₀'s levels against BEB on Hartree–Fock's levels": {"on_each_member's_sign": {"agree": 3, "disagree": 0}, "on_each_pair's_order": {"agree": 2, "disagree": 1}, "mean_difference": 1.05, "mean_absolute_difference_as_percent_of_the_mean_size": 15.5, "mean_absolute_difference_in_changes_between_members_as_percent_of_their_mean_size": 111.8}}}, {"quantity": "the mean static electronic polarisability, in Å³", "methods_and_checks": ["ωB97M-V without its VV10 term, in PySCF, with all electrons in x2c-TZVPPall and diffuse functions. The polarisability is the electronic part alone, from the dipole in small static fields. The check that follows covers only the members that are marked as within it. On 16 measured polarisabilities (of hydrides, halides, three metallocenes and OsO4), ωB97M-V is off by a mean of 0.31 Å³ (3.6%), which passes the limit of 6% that was set beforehand, as do its trends."], "members": [{"member": "TaF2", "note": "The methods disagree on the spin of TaF2: the doublet is lower in ωB97M-V, by up to 0.05 eV. The relaxed TaF2 is taken as the quartet in every method.", "ωB97M-V": 7.6}, {"member": "TaHF2", "note": "The singlet of TaHF2 lies too close to its triplet to be sure of its spin.", "ωB97M-V": 6.95}, {"member": "TaH2F2", "ωB97M-V": 6.43}]}]}